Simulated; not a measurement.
{"material": "MoIr on 3C-SiC(001)", "family": "contacts to silicon carbide", "design": {"semiconductor": "3C-SiC", "face": "(001)", "contact": "MoIr"}, "name": "MoIr on 3C-SiC(001)", "semiconductor": "3C-SiC", "semiconductor_face": "(001)", "contact": "MoIr", "contact_structure": "relaxed from COD 1523679", "contact_space_group": "Pmma", "spin": "none, so any magnetic order is left out", "terminating_element": null, "segregated_element": null, "method": "Periodic cells of alternating semiconductor and contact, each with two interfaces and its own orientation of the contact, which takes the strain. The learned potential PET-MAD chose each cell's endings and arrangement. Our DFT code then relaxed all but the semiconductor's middle in r²SCAN (PAW, 480 eV). A barrier joins r²SCAN's Fermi level to the bulk's HSE06 band edges through the electrostatic potential in that middle, with spin–orbit coupling in the valence edge. It and the interface energy are means of the cell's two interfaces. The interface energy is against the bulk semiconductor and the strained contact, whose strain energy is the learned potential's, at the chemical potentials given, which are in the middle of any range that is left free, and against the pure element for any added atoms. That with no reservoir has each cell at the potentials that favour it least, of those that the two crystals allow. A relaxation has settled once its forces are under 0.12 eV/Å and the next step promises under 0.03 eV, or once they are under 0.35 eV/Å and two steps have gained under 0.03 eV.", "check_against_measurements": {"summary": "This method failed its comparison with measurements on such contacts. Against 8 published barriers of cleanly laid or reacted contacts on bare 6H-SiC, it was 0.39 eV off (root mean square), and 0.18 eV too high on average. Seven more, on oxygen-covered 3C-SiC, were 0.71 eV too low. Over all 15, the difference between two contacts was 0.51 eV off, which is worse than the 0.41 eV of predicting none, and had the right sign in only 12 of 23 pairs that differ by 0.2 eV or more. Most compounds, and interface energies, are unchecked. The calculated gaps are 0.11 to 0.14 eV under the measured ones in Hara's thesis (Kyoto University). So these values are this method's, and aren't known to be a real contact's.", "properties": {}}, "notes": ["every interface is clean and at 0 K; the search lets the outer 3 to 4 Å of each crystal mix, which for a reactive metal can take up most or all of the contact, as that may be only 11 Å thick", "the search is short and can miss the lowest arrangement, and the barriers have no image lowering or band bending", "the k-mesh is shifted to leave out the zone's centre, so states at a band's very edge aren't sampled; a negative barrier means that the Fermi level lies in the band, and its size is rough", "VASP supplied the band edges' small steps from the k-mesh to the true extrema, and the spin–orbit shift"], "electron_barrier_eV": 0.68, "hole_barrier_eV": 1.55, "hse06_band_gap_eV": 2.22, "interface_energy_J_per_m2": 1.83, "interface_energy_with_no_reservoir_J_per_m2": 2.11, "values_are": "means over the cells", "cells_without_a_result": 0, "barrier_standard_error_eV": 0.19, "barrier_standard_error_is": "from the 0.27 eV by which such a contact's cells usually scatter", "chemical_potentials_against_the_elements_eV": {"Si": -0.36, "C": -0.36, "Mo": -0.34, "Ir": -0.34}, "cells": [{"contact_face": "(001)", "contact_strains_percent": [5.2, -1.8], "area_angstrom2": 75.8, "formula": "C72Ir36Mo36Si80", "electron_barrier_eV": 0.67, "hole_barrier_eV": 1.55, "interface_energy_J_per_m2": 1.77, "k_mesh": [4, 4, 1], "largest_force_eV_per_angstrom": 0.114, "relaxation_settled": true, "thickest_mixed_layer_angstrom": 0.0, "contact_atoms": 72, "contact_atoms_over_3.6_angstrom_from_the_semiconductors": 48, "structure_from_the_learned_potential": {"lattice_angstrom": [[6.157, 6.157, 0.0], [-6.157, 6.157, 0.0], [-1.544, -4.631, 36.043]], "species": ["Ir", "Ir", "Ir", "Ir", "Ir", "Ir", "Mo", "Mo", "Mo", "Mo", "Mo", "Mo", "Mo", "Mo", "Mo", "Mo", "Mo", "Mo", "Ir", "Ir", "Ir", "Ir", "Ir", "Ir", "Si", "Si", "Si", "Si", "Si", "Si", "Si", "Si", "C", "C", "C", "C", "C", "C", "C", "C", "Si", "Si", "Si", "Si", "Si", "Si", "Si", "Si", "C", "C", "C", "C", "C", "C", "C", "C", "Si", "Si", "Si", "Si", "Si", "Si", "Si", "Si", "C", "C", "C", "C", "C", "C", "C", "C", "Si", "Si", "Si", "Si", "Si", "Si", "Si", "Si", "C", "C", "C", "C", "C", "C", "C", "C", "Si", "Si", "Si", "Si", "Si", "Si", "Si", "Si", "C", "C", "C", "C", "C", "C", "C", "C", "Si", "Si", "Si", "Si", "Si", "Si", "Si", "Si", "C", "C", "C", "C", "C", "C", "C", "C", "Si", "Si", "Si", "Si", "Si", "Si", "Si", "Si", "C", "C", "C", "C", "C", "C", "C", "C", "Si", "Si", "Si", "Si", "Si", "Si", "Si", "Si", "C", "C", "C", "C", "C", "C", "C", "C", "Si", "Si", "Si", "Si", "Si", "Si", "Si", "Si", "C", "C", "C", "C", "C", "C", "C", "C", "Si", "Si", "Si", "Si", "Si", "Si", "Si", "Si", "Ir", "Ir", "Ir", "Ir", "Ir", "Ir", "Mo", "Mo", "Mo", "Mo", "Mo", "Mo", "Mo", "Mo", "Mo", "Mo", "Mo", "Mo", "Ir", "Ir", "Ir", "Ir", "Ir", "Ir", "Ir", "Ir", "Ir", "Ir", "Ir", "Ir", "Mo", "Mo", "Mo", "Mo", "Mo", "Mo", "Mo", "Mo", "Mo", "Mo", "Mo", "Mo", "Ir", "Ir", "Ir", "Ir", "Ir", "Ir"], "cartesian_positions_angstrom": [[0.003, 10.778, -15.337], [3.081, 7.7, -15.337], [-4.082, 6.7, -15.302], [-1.003, 3.621, -15.302], [-2.07, 8.7, -15.302], [1.009, 5.622, -15.302], [-0.486, 1.067, -14.643], [-3.564, 4.145, -14.643], [3.573, 5.099, -14.643], [0.495, 8.178, -14.643], [1.543, 3.083, -14.518], [-1.535, 6.161, -14.518], [2.071, 6.665, -13.037], [-1.008, 9.744, -13.037], [-2.065, 2.571, -13.036], [-5.144, 5.65, -13.036], [-3.075, 7.699, -12.848], [0.003, 4.621, -12.848], [1.539, 9.238, -12.326], [4.618, 6.159, -12.325], [0.421, 1.976, -12.165], [-2.658, 5.054, -12.165], [2.661, 4.189, -12.165], [-0.417, 7.267, -12.165], [-1.29, 1.551, -10.417], [-4.369, 4.63, -10.417], [1.288, 7.695, -10.417], [4.367, 4.616, -10.416], [1.298, 4.61, -10.325], [-1.78, 7.688, -10.324], [-4.379, 7.709, -10.321], [-1.301, 4.631, -10.321], [4.617, 6.163, -9.281], [1.539, 9.241, -9.281], [1.522, 6.19, -9.286], [-1.557, 9.269, -9.285], [-1.524, 3.054, -9.282], [-4.602, 6.132, -9.283], [1.539, 3.082, -9.203], [-1.54, 6.16, -9.202], [0.01, 12.295, -8.196], [-0.01, 9.263, -8.197], [3.068, 6.185, -8.196], [3.087, 9.216, -8.195], [3.074, 3.106, -8.15], [-0.004, 6.185, -8.151], [0.004, 3.06, -8.15], [-3.075, 6.138, -8.149], [-0.001, 10.778, -7.089], [3.079, 7.699, -7.088], [-0.004, 1.515, -7.084], [0.002, 7.728, -7.083], [3.081, 4.65, -7.083], [-3.081, 4.594, -7.082], [-3.079, 7.701, -7.079], [0.0, 4.622, -7.081], [1.539, 10.769, -5.992], [1.54, 7.707, -5.992], [4.618, 4.628, -5.991], [-4.619, 7.692, -5.99], [4.618, 7.69, -5.991], [-1.539, 7.705, -5.989], [1.539, 4.626, -5.99], [-1.538, 4.614, -5.989], [-1.539, 3.075, -4.901], [-1.54, 6.159, -4.904], [-4.617, 6.153, -4.902], [1.539, 3.08, -4.904], [1.538, 6.164, -4.902], [1.539, 9.238, -4.897], [-1.541, 9.243, -4.901], [4.617, 6.158, -4.896], [0.0, 0.0, -3.81], [0.0, 3.079, -3.81], [-3.079, 3.079, -3.81], [-3.079, 6.157, -3.81], [3.079, 3.079, -3.81], [3.079, 6.157, -3.81], [0.0, 6.157, -3.81], [0.0, 9.236, -3.81], [0.0, 1.539, -2.721], [0.0, 4.618, -2.721], [-3.079, 4.618, -2.721], [-3.079, 7.696, -2.721], [3.079, 4.618, -2.721], [3.079, 7.696, -2.721], [0.0, 7.696, -2.721], [0.0, 10.775, -2.721], [1.539, 10.775, -1.633], [1.539, 1.539, -1.633], [4.618, 7.696, -1.633], [-1.539, 4.618, -1.633], [-1.539, 7.696, -1.633], [4.618, 4.618, -1.633], [1.539, 4.618, -1.633], [1.539, 7.696, -1.633], [-4.618, 6.157, -0.544], [1.539, 3.079, -0.544], [-1.539, 3.079, -0.544], [-1.539, 6.157, -0.544], [-1.539, 9.236, -0.544], [4.618, 6.157, -0.544], [1.539, 6.157, -0.544], [1.539, 9.236, -0.544], [-3.079, 3.079, 0.544], [-3.079, 6.157, 0.544], [0.0, 0.0, 0.544], [0.0, 3.079, 0.544], [0.0, 6.157, 0.544], [0.0, 9.236, 0.544], [3.079, 3.079, 0.544], [3.079, 6.157, 0.544], [-3.079, 4.618, 1.633], [-3.079, 7.696, 1.633], [0.0, 1.539, 1.633], [0.0, 4.618, 1.633], [0.0, 7.696, 1.633], [0.0, 10.775, 1.633], [3.079, 4.618, 1.633], [3.079, 7.696, 1.633], [4.618, 7.696, 2.721], [-1.539, 4.618, 2.721], [-4.618, 4.618, 2.721], [1.539, 1.539, 2.721], [1.539, 4.618, 2.721], [1.539, 7.696, 2.721], [-1.539, 7.696, 2.721], [4.618, 4.618, 2.721], [-1.539, 3.079, 3.81], [-1.539, 6.157, 3.81], [-4.618, 6.157, 3.81], [1.539, 3.079, 3.81], [1.539, 6.157, 3.81], [1.539, 9.236, 3.81], [-1.539, 9.236, 3.81], [4.618, 6.157, 3.81], [0.004, -0.001, 4.899], [0.006, 3.077, 4.9], [-3.075, 3.077, 4.899], [-3.072, 6.156, 4.9], [3.073, 3.076, 4.9], [3.075, 6.154, 4.899], [-0.006, 6.154, 4.9], [-0.003, 9.233, 4.899], [0.001, 10.773, 5.987], [3.079, 7.694, 5.988], [-3.051, 4.619, 5.99], [3.051, 4.612, 5.992], [-0.027, 7.691, 5.991], [0.028, 1.541, 5.992], [-3.079, 7.695, 5.997], [-0.001, 4.616, 5.997], [1.517, 7.696, 7.057], [-4.594, 4.61, 7.058], [4.596, 4.618, 7.056], [-1.516, 1.532, 7.057], [-1.516, 4.606, 7.105], [-1.562, 7.703, 7.104], [-4.594, 7.684, 7.104], [1.516, 4.624, 7.104], [1.54, 9.231, 8.108], [4.619, 6.152, 8.108], [-1.567, 9.249, 8.19], [1.512, 6.17, 8.19], [-4.59, 6.137, 8.191], [-1.511, 3.058, 8.191], [1.538, 3.076, 8.191], [-1.54, 6.155, 8.191], [3.068, 8.991, 9.228], [-0.01, 12.07, 9.228], [0.014, 9.47, 9.23], [3.092, 6.392, 9.23], [-0.009, 2.82, 9.323], [0.011, 6.403, 9.324], [-3.087, 5.899, 9.323], [3.089, 3.325, 9.324], [0.429, 8.108, 11.072], [3.508, 5.029, 11.072], [-3.511, 4.19, 11.073], [-0.432, 1.111, 11.073], [-1.543, 6.145, 11.231], [1.536, 3.066, 11.231], [3.079, 7.688, 11.752], [0.0, 10.767, 11.752], [1.031, 5.617, 11.94], [-2.048, 8.696, 11.94], [-1.031, 3.6, 11.943], [-4.109, 6.679, 11.943], [1.539, 9.226, 13.421], [4.618, 6.147, 13.421], [2.602, 4.117, 13.548], [-0.477, 7.196, 13.548], [0.48, 2.02, 13.549], [-2.599, 5.099, 13.549], [-2.078, 2.536, 14.207], [-5.156, 5.615, 14.207], [2.078, 6.683, 14.207], [-1.0, 9.761, 14.207], [0.0, 4.609, 14.244], [-3.078, 7.688, 14.244], [1.539, 3.07, 15.929], [-1.539, 6.149, 15.929], [-0.524, 1.011, 15.917], [-3.602, 4.089, 15.917], [3.602, 5.131, 15.916], [0.523, 8.209, 15.916], [-4.116, 6.65, 16.669], [-1.037, 3.571, 16.669], [0.001, 10.767, 16.659], [3.08, 7.688, 16.659], [-2.038, 8.728, 16.668], [1.041, 5.649, 16.668], [0.502, 2.029, 18.28], [-2.577, 5.107, 18.28], [4.619, 6.146, 18.288], [1.54, 9.225, 18.288], [2.58, 4.108, 18.28], [-0.499, 7.186, 18.28], [-3.078, 7.688, 19.02], [0.001, 4.61, 19.02], [-5.139, 5.625, 19.03], [-2.06, 2.546, 19.03], [-1.019, 9.751, 19.032], [2.06, 6.673, 19.032]]}, "structure_relaxed_in_r2scan": {"lattice_angstrom": [[6.157, 6.157, 0.0], [-6.157, 6.157, 0.0], [-1.54, -4.628, 35.947]], "species": ["Ir", "Ir", "Ir", "Ir", "Ir", "Ir", "Mo", "Mo", "Mo", "Mo", "Mo", "Mo", "Mo", "Mo", "Mo", "Mo", "Mo", "Mo", "Ir", "Ir", "Ir", "Ir", "Ir", "Ir", "Si", "Si", "Si", "Si", "Si", "Si", "Si", "Si", "C", "C", "C", "C", "C", "C", "C", "C", "Si", "Si", "Si", "Si", "Si", "Si", "Si", "Si", "C", "C", "C", "C", "C", "C", "C", "C", "Si", "Si", "Si", "Si", "Si", "Si", "Si", "Si", "C", "C", "C", "C", "C", "C", "C", "C", "Si", "Si", "Si", "Si", "Si", "Si", "Si", "Si", "C", "C", "C", "C", "C", "C", "C", "C", "Si", "Si", "Si", "Si", "Si", "Si", "Si", "Si", "C", "C", "C", "C", "C", "C", "C", "C", "Si", "Si", "Si", "Si", "Si", "Si", "Si", "Si", "C", "C", "C", "C", "C", "C", "C", "C", "Si", "Si", "Si", "Si", "Si", "Si", "Si", "Si", "C", "C", "C", "C", "C", "C", "C", "C", "Si", "Si", "Si", "Si", "Si", "Si", "Si", "Si", "C", "C", "C", "C", "C", "C", "C", "C", "Si", "Si", "Si", "Si", "Si", "Si", "Si", "Si", "C", "C", "C", "C", "C", "C", "C", "C", "Si", "Si", "Si", "Si", "Si", "Si", "Si", "Si", "Ir", "Ir", "Ir", "Ir", "Ir", "Ir", "Mo", "Mo", "Mo", "Mo", "Mo", "Mo", "Mo", "Mo", "Mo", "Mo", "Mo", "Mo", "Ir", "Ir", "Ir", "Ir", "Ir", "Ir", "Ir", "Ir", "Ir", "Ir", "Ir", "Ir", "Mo", "Mo", "Mo", "Mo", "Mo", "Mo", "Mo", "Mo", "Mo", "Mo", "Mo", "Mo", "Ir", "Ir", "Ir", "Ir", "Ir", "Ir"], "cartesian_positions_angstrom": [[0.0, 10.778, -15.295], [3.079, 7.7, -15.295], [-4.091, 6.695, -15.242], [-1.012, 3.616, -15.242], [-2.065, 8.704, -15.242], [1.013, 5.626, -15.242], [-0.524, 1.045, -14.592], [-3.603, 4.124, -14.592], [3.603, 5.118, -14.592], [0.524, 8.197, -14.592], [1.539, 3.081, -14.496], [-1.539, 6.16, -14.496], [2.075, 6.685, -12.973], [-1.003, 9.764, -12.973], [-2.073, 2.555, -12.973], [-5.152, 5.634, -12.973], [-3.078, 7.699, -12.789], [0.001, 4.621, -12.788], [1.539, 9.239, -12.295], [4.618, 6.16, -12.295], [0.438, 1.963, -12.18], [-2.64, 5.042, -12.18], [2.642, 4.199, -12.181], [-0.437, 7.277, -12.181], [-1.292, 1.561, -10.406], [-4.371, 4.639, -10.406], [1.294, 7.679, -10.406], [4.373, 4.6, -10.406], [1.286, 4.602, -10.315], [-1.792, 7.681, -10.315], [-4.364, 7.716, -10.315], [-1.286, 4.637, -10.315], [4.618, 6.159, -9.292], [1.54, 9.238, -9.292], [1.518, 6.184, -9.277], [-1.561, 9.263, -9.277], [-1.517, 3.055, -9.277], [-4.596, 6.134, -9.277], [1.54, 3.08, -9.195], [-1.539, 6.159, -9.196], [0.009, 12.291, -8.199], [-0.009, 9.261, -8.2], [3.07, 6.183, -8.2], [3.088, 9.212, -8.2], [3.073, 3.111, -8.144], [-0.006, 6.189, -8.145], [0.007, 3.049, -8.144], [-3.072, 6.127, -8.144], [0.0, 10.776, -7.09], [3.079, 7.697, -7.089], [-0.004, 1.51, -7.08], [0.004, 7.727, -7.08], [3.083, 4.65, -7.08], [-3.083, 4.588, -7.08], [-3.078, 7.697, -7.083], [0.0, 4.619, -7.082], [1.538, 10.766, -5.992], [1.54, 7.707, -5.992], [4.619, 4.628, -5.993], [-4.619, 7.69, -5.991], [4.617, 7.687, -5.993], [-1.538, 7.704, -5.992], [1.541, 4.626, -5.992], [-1.541, 4.611, -5.991], [-1.537, 3.073, -4.902], [-1.539, 6.158, -4.905], [-4.616, 6.152, -4.902], [1.539, 3.079, -4.905], [1.538, 6.163, -4.902], [1.539, 9.236, -4.896], [-1.541, 9.242, -4.902], [4.618, 6.157, -4.896], [0.0, 0.0, -3.81], [0.0, 3.079, -3.81], [-3.079, 3.079, -3.81], [-3.079, 6.157, -3.81], [3.079, 3.079, -3.81], [3.079, 6.157, -3.81], [0.0, 6.157, -3.81], [0.0, 9.236, -3.81], [0.0, 1.539, -2.721], [0.0, 4.618, -2.721], [-3.079, 4.618, -2.721], [-3.079, 7.696, -2.721], [3.079, 4.618, -2.721], [3.079, 7.696, -2.721], [0.0, 7.696, -2.721], [0.0, 10.775, -2.721], [1.539, 10.775, -1.633], [1.539, 1.539, -1.633], [4.618, 7.696, -1.633], [-1.539, 4.618, -1.633], [-1.539, 7.696, -1.633], [4.618, 4.618, -1.633], [1.539, 4.618, -1.633], [1.539, 7.696, -1.633], [-4.618, 6.157, -0.544], [1.539, 3.079, -0.544], [-1.539, 3.079, -0.544], [-1.539, 6.157, -0.544], [-1.539, 9.236, -0.544], [4.618, 6.157, -0.544], [1.539, 6.157, -0.544], [1.539, 9.236, -0.544], [-3.079, 3.079, 0.544], [-3.079, 6.157, 0.544], [0.0, 0.0, 0.544], [0.0, 3.079, 0.544], [0.0, 6.157, 0.544], [0.0, 9.236, 0.544], [3.079, 3.079, 0.544], [3.079, 6.157, 0.544], [-3.079, 4.618, 1.633], [-3.079, 7.696, 1.633], [0.0, 1.539, 1.633], [0.0, 4.618, 1.633], [0.0, 7.696, 1.633], [0.0, 10.775, 1.633], [3.079, 4.618, 1.633], [3.079, 7.696, 1.633], [4.618, 7.696, 2.721], [-1.539, 4.618, 2.721], [-4.618, 4.618, 2.721], [1.539, 1.539, 2.721], [1.539, 4.618, 2.721], [1.539, 7.696, 2.721], [-1.539, 7.696, 2.721], [4.618, 4.618, 2.721], [-1.539, 3.079, 3.81], [-1.539, 6.157, 3.81], [-4.618, 6.157, 3.81], [1.539, 3.079, 3.81], [1.539, 6.157, 3.81], [1.539, 9.236, 3.81], [-1.539, 9.236, 3.81], [4.618, 6.157, 3.81], [0.005, 0.001, 4.902], [0.007, 3.079, 4.903], [-3.074, 3.079, 4.902], [-3.071, 6.159, 4.903], [3.071, 3.077, 4.903], [3.074, 6.154, 4.902], [-0.007, 6.155, 4.903], [-0.005, 9.234, 4.902], [0.001, 10.774, 5.994], [3.079, 7.695, 5.994], [-3.049, 4.622, 5.99], [3.05, 4.612, 5.992], [-0.029, 7.691, 5.991], [0.029, 1.543, 5.991], [-3.079, 7.696, 6.001], [-0.001, 4.617, 6.0], [1.509, 7.701, 7.057], [-4.586, 4.61, 7.057], [4.588, 4.623, 7.057], [-1.508, 1.532, 7.057], [-1.516, 4.609, 7.112], [-1.563, 7.703, 7.111], [-4.594, 7.687, 7.111], [1.514, 4.625, 7.111], [1.539, 9.234, 8.108], [4.618, 6.156, 8.108], [-1.564, 9.255, 8.189], [1.514, 6.176, 8.189], [-4.592, 6.135, 8.189], [-1.514, 3.056, 8.19], [1.54, 3.077, 8.205], [-1.539, 6.156, 8.205], [3.061, 8.981, 9.229], [-0.017, 12.059, 9.229], [0.018, 9.486, 9.229], [3.096, 6.407, 9.229], [-0.019, 2.83, 9.32], [0.019, 6.402, 9.319], [-3.097, 5.908, 9.32], [3.098, 3.324, 9.319], [0.419, 8.13, 11.095], [3.498, 5.051, 11.095], [-3.5, 4.175, 11.097], [-0.422, 1.097, 11.097], [-1.539, 6.152, 11.212], [1.54, 3.074, 11.212], [3.078, 7.692, 11.706], [-0.0, 10.77, 11.706], [1.013, 5.617, 11.892], [-2.066, 8.695, 11.892], [-1.014, 3.61, 11.891], [-4.092, 6.688, 11.891], [1.539, 9.229, 13.414], [4.617, 6.151, 13.414], [2.581, 4.087, 13.512], [-0.498, 7.165, 13.512], [0.497, 2.058, 13.512], [-2.581, 5.136, 13.512], [-2.074, 2.546, 14.161], [-5.152, 5.625, 14.161], [2.074, 6.677, 14.162], [-1.005, 9.756, 14.162], [-0.0, 4.612, 14.215], [-3.079, 7.69, 14.215], [1.539, 3.072, 15.911], [-1.54, 6.151, 15.911], [-0.526, 1.006, 15.88], [-3.605, 4.084, 15.88], [3.605, 5.139, 15.88], [0.526, 8.217, 15.88], [-4.126, 6.647, 16.614], [-1.047, 3.568, 16.614], [-0.0, 10.768, 16.63], [3.078, 7.69, 16.63], [-2.033, 8.732, 16.614], [1.046, 5.654, 16.614], [0.497, 2.025, 18.256], [-2.582, 5.104, 18.256], [4.618, 6.15, 18.24], [1.539, 9.229, 18.24], [2.581, 4.117, 18.256], [-0.497, 7.196, 18.256], [-3.078, 7.689, 18.959], [0.0, 4.61, 18.959], [-5.145, 5.624, 18.99], [-2.066, 2.545, 18.99], [-1.012, 9.754, 18.99], [2.066, 6.676, 18.99]]}}, {"contact_face": "(001)", "contact_strains_percent": [6.3, -2.8], "area_angstrom2": 75.8, "formula": "C81Ir36Mo36Si88", "electron_barrier_eV": 0.68, "hole_barrier_eV": 1.54, "interface_energy_J_per_m2": 1.88, "rough_electron_barriers_at_the_semiconductors_upper_and_lower_faces_from_the_field_in_its_middle_eV": [0.8, 0.56], "k_mesh": [4, 2, 1], "largest_force_eV_per_angstrom": 0.146, "relaxation_settled": true, "thickest_mixed_layer_angstrom": 0.0, "contact_atoms": 72, "contact_atoms_over_3.6_angstrom_from_the_semiconductors": 48, "structure_from_the_learned_potential": {"lattice_angstrom": [[3.079, 6.157, 0.0], [-9.236, 6.157, 0.0], [1.547, -3.105, 38.299]], "species": ["Ir", "Ir", "Ir", "Ir", "Ir", "Ir", "Mo", "Mo", "Mo", "Mo", "Mo", "Mo", "Mo", "Mo", "Mo", "Mo", "Mo", "Mo", "Ir", "Ir", "Ir", "Ir", "Ir", "Ir", "C", "Si", "Si", "Si", "Si", "Si", "Si", "Si", "Si", "C", "C", "C", "C", "C", "C", "C", "C", "Si", "Si", "Si", "Si", "Si", "Si", "Si", "Si", "C", "C", "C", "C", "C", "C", "C", "C", "Si", "Si", "Si", "Si", "Si", "Si", "Si", "Si", "C", "C", "C", "C", "C", "C", "C", "C", "Si", "Si", "Si", "Si", "Si", "Si", "Si", "Si", "C", "C", "C", "C", "C", "C", "C", "C", "Si", "Si", "Si", "Si", "Si", "Si", "Si", "Si", "C", "C", "C", "C", "C", "C", "C", "C", "Si", "Si", "Si", "Si", "Si", "Si", "Si", "Si", "C", "C", "C", "C", "C", "C", "C", "C", "Si", "Si", "Si", "Si", "Si", "Si", "Si", "Si", "C", "C", "C", "C", "C", "C", "C", "C", "Si", "Si", "Si", "Si", "Si", "Si", "Si", "Si", "C", "C", "C", "C", "C", "C", "C", "C", "Si", "Si", "Si", "Si", "Si", "Si", "Si", "Si", "C", "C", "C", "C", "C", "C", "C", "C", "Si", "Si", "Si", "Si", "Si", "Si", "Si", "Si", "C", "C", "C", "C", "C", "C", "C", "C", "Si", "Si", "Si", "Si", "Si", "Si", "Si", "Si", "Ir", "Ir", "Ir", "Ir", "Ir", "Ir", "Mo", "Mo", "Mo", "Mo", "Mo", "Mo", "Mo", "Mo", "Mo", "Mo", "Mo", "Mo", "Ir", "Ir", "Ir", "Ir", "Ir", "Ir", "Ir", "Ir", "Ir", "Ir", "Ir", "Ir", "Mo", "Mo", "Mo", "Mo", "Mo", "Mo", "Mo", "Mo", "Mo", "Mo", "Mo", "Mo", "Ir", "Ir", "Ir", "Ir", "Ir", "Ir"], "cartesian_positions_angstrom": [[-1.543, 6.168, -17.655], [-4.148, 5.164, -17.633], [1.061, 7.173, -17.632], [-3.628, 10.302, -17.548], [0.544, 2.031, -17.545], [-6.159, 9.244, -17.523], [-1.76, 3.586, -16.976], [-1.32, 8.754, -16.978], [0.789, 4.574, -16.821], [-3.867, 7.762, -16.818], [-6.44, 6.727, -16.773], [-5.871, 11.762, -16.774], [-0.315, 6.702, -15.34], [-2.766, 5.619, -15.34], [-0.751, 1.631, -15.263], [-5.411, 4.535, -15.261], [-7.453, 8.868, -14.966], [-4.868, 9.614, -14.962], [-3.079, 3.082, -14.698], [-0.618, 4.163, -14.511], [-2.46, 8.165, -14.511], [-7.695, 6.165, -14.395], [1.84, 5.468, -14.289], [-4.917, 6.858, -14.29], [-1.54, 6.162, -13.588], [0.093, 6.114, -12.607], [-3.172, 6.213, -12.607], [-6.157, 9.243, -12.598], [0.281, 3.076, -12.592], [-3.37, 9.253, -12.594], [-9.126, 6.132, -12.482], [-6.27, 6.195, -12.482], [-3.077, 3.086, -12.476], [0.01, 1.56, -11.467], [-6.17, 4.61, -11.467], [0.025, 7.678, -11.466], [-3.104, 4.651, -11.466], [-3.135, 7.722, -11.439], [0.054, 4.606, -11.437], [-6.186, 7.725, -11.399], [-6.131, 10.761, -11.397], [-1.555, 7.702, -10.39], [-1.526, 4.625, -10.389], [-1.523, 1.553, -10.365], [-4.636, 4.615, -10.366], [-4.646, 7.702, -10.329], [1.565, 4.624, -10.328], [-7.704, 7.718, -10.323], [-4.612, 10.766, -10.323], [-1.541, 6.163, -9.295], [-1.54, 9.232, -9.284], [-1.541, 3.094, -9.283], [1.55, 6.177, -9.263], [-4.63, 6.148, -9.264], [-7.697, 6.163, -9.252], [1.535, 3.092, -9.236], [-4.615, 9.234, -9.236], [-3.079, 6.154, -8.185], [-0.001, 6.169, -8.184], [-3.08, 3.082, -8.185], [-0.008, 3.092, -8.167], [-3.072, 9.231, -8.167], [-6.159, 6.157, -8.161], [0.001, 0.009, -8.161], [-6.158, 9.239, -8.152], [-3.078, 4.618, -7.09], [-0.002, 7.703, -7.09], [-0.004, 4.632, -7.085], [-3.075, 7.69, -7.085], [-6.156, 4.615, -7.078], [-0.003, 1.55, -7.077], [-6.156, 7.696, -7.072], [-6.159, 10.782, -7.073], [-1.538, 7.696, -5.992], [-1.541, 4.623, -5.993], [-1.542, 1.544, -5.991], [-4.616, 4.617, -5.991], [-4.614, 7.694, -5.988], [1.536, 4.624, -5.989], [-7.698, 7.7, -5.986], [-4.617, 10.775, -5.986], [1.537, 6.162, -4.9], [-1.54, 3.083, -4.902], [-4.617, 9.235, -4.9], [-7.697, 6.159, -4.899], [-7.698, 9.24, -4.9], [-1.54, 6.159, -4.901], [-4.617, 3.078, -4.902], [-4.616, 6.156, -4.9], [-6.157, 9.236, -3.81], [0.0, 0.0, -3.81], [-3.079, 6.157, -3.81], [-3.079, 9.236, -3.81], [-6.157, 6.157, -3.81], [0.0, 3.079, -3.81], [0.0, 6.157, -3.81], [-3.079, 3.079, -3.81], [-6.157, 10.775, -2.721], [0.0, 1.539, -2.721], [-3.079, 7.696, -2.721], [-6.157, 4.618, -2.721], [-6.157, 7.696, -2.721], [0.0, 4.618, -2.721], [0.0, 7.696, -2.721], [-3.079, 4.618, -2.721], [-4.618, 7.696, -1.633], [-4.618, 10.775, -1.633], [-1.539, 4.618, -1.633], [-1.539, 7.696, -1.633], [-4.618, 4.618, -1.633], [-7.696, 7.696, -1.633], [1.539, 4.618, -1.633], [-1.539, 1.539, -1.633], [-4.618, 9.236, -0.544], [-7.696, 6.157, -0.544], [-1.539, 6.157, -0.544], [-4.618, 3.079, -0.544], [-4.618, 6.157, -0.544], [1.539, 3.079, -0.544], [1.539, 6.157, -0.544], [-1.539, 3.079, -0.544], [-3.079, 6.157, 0.544], [-3.079, 9.236, 0.544], [0.0, 3.079, 0.544], [0.0, 6.157, 0.544], [-3.079, 3.079, 0.544], [-6.157, 6.157, 0.544], [-6.157, 9.236, 0.544], [0.0, 0.0, 0.544], [-3.079, 7.696, 1.633], [-6.157, 4.618, 1.633], [0.0, 4.618, 1.633], [0.0, 7.696, 1.633], [-3.079, 4.618, 1.633], [-6.157, 7.696, 1.633], [-6.157, 10.775, 1.633], [0.0, 1.539, 1.633], [-1.539, 4.618, 2.721], [-1.539, 7.696, 2.721], [-7.696, 7.696, 2.721], [1.539, 4.618, 2.721], [-1.539, 1.539, 2.721], [-4.618, 4.618, 2.721], [-4.618, 7.696, 2.721], [-4.618, 10.775, 2.721], [-1.539, 6.157, 3.81], [-4.618, 3.079, 3.81], [1.539, 3.079, 3.81], [1.539, 6.157, 3.81], [-1.539, 3.079, 3.81], [-4.618, 6.157, 3.81], [-4.618, 9.236, 3.81], [-7.696, 6.157, 3.81], [0.0, 3.076, 4.885], [-0.002, 6.172, 4.889], [-6.155, 6.141, 4.907], [-6.152, 9.218, 4.908], [-9.233, 6.139, 4.889], [-3.083, 3.092, 4.908], [-3.08, 6.169, 4.906], [-3.078, 9.234, 4.912], [-0.018, 1.523, 5.956], [0.018, 4.63, 5.955], [-6.141, 10.76, 5.997], [-0.015, 7.706, 5.998], [-3.092, 4.642, 6.004], [-6.142, 7.668, 6.005], [-6.167, 4.608, 6.017], [-3.069, 7.702, 6.017], [-1.51, 4.663, 7.028], [-7.725, 7.645, 7.029], [1.546, 4.63, 7.055], [-1.544, 1.521, 7.056], [-4.593, 7.672, 7.122], [-4.641, 4.633, 7.122], [-4.622, 10.733, 7.13], [-1.535, 7.731, 7.129], [-7.692, 9.201, 8.053], [-1.541, 3.107, 8.053], [-1.471, 6.168, 8.171], [-7.766, 6.139, 8.172], [1.54, 6.154, 8.19], [-4.619, 6.151, 8.239], [-4.609, 9.173, 8.249], [-4.626, 3.132, 8.249], [0.001, 3.079, 9.028], [-6.227, 8.983, 9.248], [-3.004, 3.32, 9.248], [-2.984, 5.912, 9.287], [-6.251, 6.387, 9.287], [0.042, 6.335, 9.355], [-6.199, 12.129, 9.356], [-3.078, 9.23, 9.451], [-7.005, 4.947, 11.077], [-2.223, 7.344, 11.077], [-2.582, 1.965, 11.092], [-6.649, 10.332, 11.095], [-4.616, 6.146, 11.196], [0.006, 3.059, 11.224], [-2.338, 4.61, 11.738], [-6.887, 7.685, 11.739], [0.244, 5.598, 11.857], [-0.232, 0.532, 11.864], [-4.828, 3.587, 11.934], [-4.398, 8.705, 11.935], [-0.764, 7.656, 13.472], [-5.953, 5.68, 13.479], [-3.278, 6.615, 13.48], [-5.386, 10.792, 13.476], [-1.356, 2.583, 13.505], [1.357, 3.56, 13.506], [-3.582, 4.097, 14.219], [-5.646, 8.198, 14.221], [-1.027, 5.113, 14.219], [-8.199, 7.184, 14.219], [-3.073, 9.225, 14.229], [1.544, 6.148, 14.236], [-2.051, 7.169, 15.888], [-6.655, 10.25, 15.884], [-4.614, 6.146, 15.888], [-2.574, 2.042, 15.884], [0.003, 3.068, 15.874], [-7.177, 5.123, 15.888], [-2.303, 4.61, 16.66], [-6.913, 7.68, 16.66], [-4.869, 3.579, 16.654], [0.253, 5.633, 16.636], [-0.235, 0.499, 16.636], [-4.35, 8.712, 16.653], [-3.36, 6.666, 18.3], [1.306, 3.576, 18.261], [-5.868, 5.62, 18.299], [-0.792, 7.699, 18.289], [-1.299, 2.554, 18.261], [-5.358, 10.746, 18.289], [-1.047, 5.129, 19.025], [-5.626, 8.183, 19.061], [-3.595, 4.106, 19.06], [1.547, 6.145, 19.015], [-8.173, 7.16, 19.026], [-3.071, 9.223, 19.109]]}, "structure_relaxed_in_r2scan": {"lattice_angstrom": [[3.079, 6.157, 0.0], [-9.236, 6.157, 0.0], [1.535, -3.241, 38.166]], "species": ["Ir", "Ir", "Ir", "Ir", "Ir", "Ir", "Mo", "Mo", "Mo", "Mo", "Mo", "Mo", "Mo", "Mo", "Mo", "Mo", "Mo", "Mo", "Ir", "Ir", "Ir", "Ir", "Ir", "Ir", "C", "Si", "Si", "Si", "Si", "Si", "Si", "Si", "Si", "C", "C", "C", "C", "C", "C", "C", "C", "Si", "Si", "Si", "Si", "Si", "Si", "Si", "Si", "C", "C", "C", "C", "C", "C", "C", "C", "Si", "Si", "Si", "Si", "Si", "Si", "Si", "Si", "C", "C", "C", "C", "C", "C", "C", "C", "Si", "Si", "Si", "Si", "Si", "Si", "Si", "Si", "C", "C", "C", "C", "C", "C", "C", "C", "Si", "Si", "Si", "Si", "Si", "Si", "Si", "Si", "C", "C", "C", "C", "C", "C", "C", "C", "Si", "Si", "Si", "Si", "Si", "Si", "Si", "Si", "C", "C", "C", "C", "C", "C", "C", "C", "Si", "Si", "Si", "Si", "Si", "Si", "Si", "Si", "C", "C", "C", "C", "C", "C", "C", "C", "Si", "Si", "Si", "Si", "Si", "Si", "Si", "Si", "C", "C", "C", "C", "C", "C", "C", "C", "Si", "Si", "Si", "Si", "Si", "Si", "Si", "Si", "C", "C", "C", "C", "C", "C", "C", "C", "Si", "Si", "Si", "Si", "Si", "Si", "Si", "Si", "C", "C", "C", "C", "C", "C", "C", "C", "Si", "Si", "Si", "Si", "Si", "Si", "Si", "Si", "Ir", "Ir", "Ir", "Ir", "Ir", "Ir", "Mo", "Mo", "Mo", "Mo", "Mo", "Mo", "Mo", "Mo", "Mo", "Mo", "Mo", "Mo", "Ir", "Ir", "Ir", "Ir", "Ir", "Ir", "Ir", "Ir", "Ir", "Ir", "Ir", "Ir", "Mo", "Mo", "Mo", "Mo", "Mo", "Mo", "Mo", "Mo", "Mo", "Mo", "Mo", "Mo", "Ir", "Ir", "Ir", "Ir", "Ir", "Ir"], "cartesian_positions_angstrom": [[-1.56, 6.095, -17.605], [-4.156, 5.114, -17.552], [1.056, 7.096, -17.568], [-3.628, 10.234, -17.496], [0.54, 1.964, -17.478], [-6.164, 9.177, -17.484], [-1.711, 3.49, -16.94], [-1.246, 8.641, -16.951], [0.804, 4.52, -16.827], [-3.807, 7.668, -16.836], [-6.384, 6.64, -16.748], [-5.836, 11.665, -16.743], [-0.318, 6.736, -15.296], [-2.803, 5.648, -15.284], [-0.823, 1.635, -15.219], [-5.406, 4.573, -15.222], [-7.495, 8.917, -15.018], [-4.857, 9.57, -15.014], [-3.072, 3.116, -14.704], [-0.607, 4.173, -14.51], [-2.447, 8.182, -14.504], [-7.683, 6.155, -14.414], [1.835, 5.43, -14.249], [-4.888, 6.904, -14.233], [-1.535, 6.143, -13.562], [0.077, 6.117, -12.586], [-3.143, 6.194, -12.574], [-6.164, 9.24, -12.59], [0.296, 3.094, -12.582], [-3.367, 9.225, -12.575], [-9.097, 6.156, -12.492], [-6.294, 6.163, -12.488], [-3.093, 3.082, -12.476], [0.014, 1.566, -11.462], [-6.172, 4.597, -11.457], [0.023, 7.685, -11.459], [-3.103, 4.632, -11.451], [-3.136, 7.705, -11.418], [0.058, 4.614, -11.422], [-6.179, 7.71, -11.404], [-6.138, 10.769, -11.404], [-1.554, 7.694, -10.375], [-1.522, 4.617, -10.376], [-1.52, 1.558, -10.36], [-4.637, 4.6, -10.355], [-4.649, 7.687, -10.323], [1.567, 4.631, -10.324], [-7.701, 7.714, -10.322], [-4.616, 10.762, -10.323], [-1.54, 6.156, -9.284], [-1.539, 9.224, -9.271], [-1.54, 3.089, -9.271], [1.553, 6.178, -9.257], [-4.633, 6.139, -9.258], [-7.696, 6.159, -9.249], [1.539, 3.09, -9.236], [-4.616, 9.23, -9.237], [-3.082, 6.149, -8.18], [0.001, 6.165, -8.181], [-3.079, 3.078, -8.177], [-0.005, 3.088, -8.166], [-3.073, 9.225, -8.164], [-6.158, 6.152, -8.158], [0.002, 0.007, -8.159], [-6.157, 9.234, -8.153], [-3.076, 4.615, -7.085], [0.0, 7.698, -7.086], [-0.002, 4.628, -7.084], [-3.074, 7.686, -7.081], [-6.159, 4.61, -7.077], [0.0, 1.547, -7.076], [-6.158, 7.693, -7.071], [-6.157, 10.778, -7.074], [-1.536, 7.694, -5.99], [-1.539, 4.619, -5.991], [-1.54, 1.541, -5.989], [-4.617, 4.616, -5.992], [-4.616, 7.69, -5.988], [1.537, 4.622, -5.988], [-7.698, 7.698, -5.984], [-4.618, 10.772, -5.984], [1.538, 6.159, -4.9], [-1.54, 3.08, -4.901], [-4.617, 9.231, -4.9], [-7.696, 6.156, -4.899], [-7.697, 9.239, -4.9], [-1.539, 6.157, -4.901], [-4.618, 3.078, -4.902], [-4.617, 6.153, -4.9], [-6.157, 9.236, -3.81], [0.0, 0.0, -3.81], [-3.079, 6.157, -3.81], [-3.079, 9.236, -3.81], [-6.157, 6.157, -3.81], [0.0, 3.079, -3.81], [0.0, 6.157, -3.81], [-3.079, 3.079, -3.81], [-6.157, 10.775, -2.721], [0.0, 1.539, -2.721], [-3.079, 7.696, -2.721], [-6.157, 4.618, -2.721], [-6.157, 7.696, -2.721], [0.0, 4.618, -2.721], [0.0, 7.696, -2.721], [-3.079, 4.618, -2.721], [-4.618, 7.696, -1.633], [-4.618, 10.775, -1.633], [-1.539, 4.618, -1.633], [-1.539, 7.696, -1.633], [-4.618, 4.618, -1.633], [-7.696, 7.696, -1.633], [1.539, 4.618, -1.633], [-1.539, 1.539, -1.633], [-4.618, 9.236, -0.544], [-7.696, 6.157, -0.544], [-1.539, 6.157, -0.544], [-4.618, 3.079, -0.544], [-4.618, 6.157, -0.544], [1.539, 3.079, -0.544], [1.539, 6.157, -0.544], [-1.539, 3.079, -0.544], [-3.079, 6.157, 0.544], [-3.079, 9.236, 0.544], [0.0, 3.079, 0.544], [0.0, 6.157, 0.544], [-3.079, 3.079, 0.544], [-6.157, 6.157, 0.544], [-6.157, 9.236, 0.544], [0.0, 0.0, 0.544], [-3.079, 7.696, 1.633], [-6.157, 4.618, 1.633], [0.0, 4.618, 1.633], [0.0, 7.696, 1.633], [-3.079, 4.618, 1.633], [-6.157, 7.696, 1.633], [-6.157, 10.775, 1.633], [0.0, 1.539, 1.633], [-1.539, 4.618, 2.721], [-1.539, 7.696, 2.721], [-7.696, 7.696, 2.721], [1.539, 4.618, 2.721], [-1.539, 1.539, 2.721], [-4.618, 4.618, 2.721], [-4.618, 7.696, 2.721], [-4.618, 10.775, 2.721], [-1.539, 6.157, 3.81], [-4.618, 3.079, 3.81], [1.539, 3.079, 3.81], [1.539, 6.157, 3.81], [-1.539, 3.079, 3.81], [-4.618, 6.157, 3.81], [-4.618, 9.236, 3.81], [-7.696, 6.157, 3.81], [0.002, 3.091, 4.883], [0.002, 6.181, 4.898], [-6.161, 6.151, 4.914], [-6.153, 9.227, 4.905], [-9.231, 6.157, 4.89], [-3.083, 3.087, 4.905], [-3.082, 6.17, 4.9], [-3.082, 9.235, 4.908], [-0.014, 1.546, 5.95], [0.021, 4.637, 5.957], [-6.131, 10.767, 5.978], [0.005, 7.718, 6.012], [-3.108, 4.633, 5.983], [-6.159, 7.682, 6.016], [-6.168, 4.604, 6.014], [-3.07, 7.699, 6.002], [-1.531, 4.664, 7.002], [-7.751, 7.696, 7.052], [1.572, 4.662, 7.039], [-1.513, 1.576, 7.083], [-4.592, 7.664, 7.102], [-4.644, 4.612, 7.115], [-4.627, 10.751, 7.124], [-1.538, 7.722, 7.115], [-7.713, 9.267, 8.077], [-1.51, 3.161, 8.095], [-1.505, 6.162, 8.129], [-7.769, 6.156, 8.166], [1.567, 6.191, 8.154], [-4.616, 6.129, 8.217], [-4.601, 9.166, 8.224], [-4.62, 3.101, 8.251], [0.013, 3.479, 9.147], [-6.225, 8.912, 9.194], [-2.992, 3.224, 9.27], [-2.999, 5.859, 9.253], [-6.243, 6.361, 9.274], [0.032, 6.184, 9.277], [-6.194, 12.272, 9.34], [-3.084, 9.197, 9.412], [-7.02, 4.826, 11.059], [-2.261, 7.174, 11.071], [-2.656, 1.719, 11.063], [-6.657, 10.126, 11.087], [-4.628, 5.954, 11.183], [0.097, 2.536, 11.193], [-2.35, 4.398, 11.675], [-6.847, 7.472, 11.748], [0.168, 5.249, 11.708], [-0.268, 0.182, 11.878], [-4.846, 3.435, 11.853], [-4.386, 8.521, 11.858], [-0.787, 7.447, 13.406], [-5.974, 5.474, 13.473], [-3.325, 6.424, 13.464], [-5.36, 10.524, 13.453], [-1.408, 2.456, 13.402], [1.304, 3.389, 13.469], [-3.603, 3.892, 14.142], [-5.639, 7.979, 14.183], [-1.043, 4.935, 14.155], [-8.198, 6.956, 14.147], [-3.08, 9.017, 14.143], [1.521, 5.967, 14.134], [-2.075, 6.954, 15.831], [-6.689, 10.026, 15.837], [-4.632, 5.922, 15.847], [-2.598, 1.821, 15.803], [-0.025, 2.846, 15.8], [-7.199, 4.895, 15.841], [-2.278, 4.359, 16.572], [-6.865, 7.417, 16.59], [-4.843, 3.331, 16.569], [0.272, 5.388, 16.547], [-0.217, 0.248, 16.545], [-4.324, 8.47, 16.582], [-3.401, 6.523, 18.226], [1.234, 3.449, 18.177], [-5.911, 5.456, 18.237], [-0.829, 7.557, 18.222], [-1.348, 2.411, 18.179], [-5.421, 10.616, 18.222], [-1.028, 4.962, 18.917], [-5.612, 8.01, 18.957], [-3.582, 3.931, 18.95], [1.56, 5.982, 18.923], [-8.173, 6.997, 18.926], [-3.056, 9.046, 19.022]]}}], "notes_on_the_results": {"notes": ["the search could add or remove atoms at the chemical potentials given, as if from a reservoir, and the interface energy includes what that gained; had the two crystals been their only source, with pure elements left over, the same cells would give 2.11 J/m², or less if those elements reacted in turn"]}, "run_times": ["structure search with the learned potential PET-MAD, 4 runs (148 to 241 atoms): 890 to 1,571 s each on 16 vCPUs (AMD EPYC).", "r²SCAN relaxation in our DFT code, 2 runs (224 to 241 atoms): 222 to 2,275 s each on 16 vCPUs (Intel Xeon).", "r²SCAN single point in our DFT code (224 atoms): 1,278 s on 16 vCPUs (AMD EPYC).", "r²SCAN single point in our DFT code (241 atoms): 355 s on 16 vCPUs (Intel Xeon)."]}